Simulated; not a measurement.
{"film": "amorphous InGaZnO₄", "defect": "an oxygen vacancy", "method": "Plane-wave PAW DFT in VASP 6.6.1, with the potentials In_d, Ga_d_GW, Zn, O and H, at 450 eV, in a periodic amorphous cell of about 72 metal atoms, made self-consistent at the one k-point (¼, ¼, ¼). Each run begins with a rough one in PBEsol, which in a charged cell gives a BRMIX warning, as it starts from neutral atoms. Every run is a single point at a structure that r²SCAN relaxed in our DFT code, in a cell that a learned potential had quenched. A defect's structure is a minimum from a search about one site. It needn't be the lowest there, nor its charge the stable one. The cell has one defect for about 100 O, and a uniform background cancels any charge. Its O are matched to the perfect film's by the least movement, which also names any vacant site, and a distance from the defect is from the nearest of that site and its H. The O K edge is the absorption of X-rays by one O's 1s electron, in the dipole approximation, as the mean of three polarisations. The cell is made self-consistent, without spin, with a whole 1s electron or half of one taken from that O and from the cell, in the meta-GGA r²SCAN or LAK. With that density held, the empty levels are found at four special k-points. A line's energy is its level, plus the cost in total energy of the whole hole in the same functional, plus one constant for each method, which puts crystalline ZnO's highest peak at 537.6 eV, the median of seven published spectra, which span 1.1 eV. Lines are Gaussians, 1 eV wide at half height, and there are no vibrations or excitations of a second electron. Everything is for 528 to 548 eV. The edge is where the cross-section first reaches 0.25 Mb, the mean energy is weighted by it, and a peak is a maximum that stands out by 3% of the highest. An initial-state shift is the depth of r²SCAN's 1s level with no hole, less the mean in the perfect cell. For that, the levels of the half of the atoms that lie furthest from the defect are aligned with the perfect cell's. The O is the hydroxyl's, or at a vacancy the one within 4 Å whose level the vacancy changes most, up or down. It's compared with the O at the same site of the perfect film. A film's spectrum would be the mean over all its O. In, Ga and Zn count as bonded to O within 2.65, 2.35 and 2.5 Å, and to H within 2.45, 2.2 and 2.25, and H to O within 1.3.", "film's_making": "The film is modelled by 8 cubic, periodic and stoichiometric cells of 168 atoms, with no surface and no hydrogen of their own. A learned potential cooled each from a melt, at 10 K/ps from 1,900 to 700 K, at no pressure. r²SCAN relaxed the cells to zero pressure, though a cube keeps a shear stress of about 1 GPa, and aged them: it put a vacancy (neutral, and +2) or a proton at each O, or a hydride beside each metal atom, relaxed, undid that and relaxed again, and kept any form that was over 0.04 eV lower with no O–O or metal–metal bond. A wider search can still find lower ones. A sputtered or ALD film isn't made so, and its structure may differ.", "known_errors": "At three sites in r²SCAN with a whole hole, a 3×3×3 mesh in place of the four k-points changed the cross-section by 1% on average, and moved the edge and peaks by at most 0.1 eV, though a faint peak can come or go. No larger cell was tried, and no second code has repeated a spectrum.", "lab_check": "Six measured peaks of crystalline β-Ga₂O₃, In₂O₃ and Mg(OH)₂ were compared with our nearest ones. On the scale that we had fixed beforehand, from the highest peaks of ZnO and MgO, r²SCAN's with a whole hole were 1.0 eV off on average, or 30% of the peaks' spacing, which misses our bar of 15%. That matched different peaks of MgO, so after seeing the spectra we set the scale here on ZnO alone. On it the miss is 0.5 eV (15%) with a whole hole in either functional, which is no fresh test. Half a hole does as well on the oxides, but gives no separate first peak in the hydroxide. The heights weren't checked, and we found no measured spectrum of a film like these or of a defect.", "series": "O K edges: oxygen vacancies in amorphous InGaZnO₄", "cell": {"name": "cell 1, site 157", "atoms_with_no_defect": "In24 Ga24 Zn24 O96", "side_Å": 12.93, "film's_density_g/cm³": 5.84}, "charge": "0", "metals_about_the_vacant_site_in_the_perfect_film": "GaZn2", "atoms_within_4_Å_of_the_defect_or_described_below,_by_their_numbers_in_this_cell,_xyz_in_Å": "the vacant site: 0.00 0.00 0.00; Zn 64: 1.40 -0.66 -0.51; Ga 47: -0.63 0.33 -1.55; Zn 62: -0.07 1.57 0.84; O 91: -2.46 -0.62 0.14; Zn 58: -1.76 -0.80 1.90; O 138: -0.73 0.74 2.58; O 123: -0.85 -1.31 -2.37; O 146: 2.80 0.60 -0.42; O 87: 0.66 1.24 -2.58; O 139: -1.88 2.34 0.42; O 106: 1.04 2.94 0.03; O 107: -2.30 1.07 -2.03; Zn 48: 2.02 2.09 -1.48; Ga 34: -3.06 1.09 -0.34; O 95: 2.06 -2.21 -1.61; In 5: -2.33 -2.30 -1.10; O 99: -1.09 -2.62 1.97; Zn 54: 1.12 0.38 3.45; O 124: 1.88 1.89 2.56; O 148: 1.38 -1.54 3.24; Zn 60: 3.27 1.58 1.26", "O": "atom 138", "is": "the most changed O within 4 Å", "neighbours_(and_how_many_O_each_metal_has)": "Zn at 1.97 Å (4 O), Zn at 2.04 Å (3 O), Zn at 2.07 Å (4 O), In at 2.13 Å (5 O)", "from_the_defect_Å": 2.78, "in_the_perfect_film": "Zn at 1.97 Å (4 O), Zn at 2.05 Å (4 O), Zn at 2.06 Å (5 O), In at 2.09 Å (5 O)", "moved_from_there_Å": 0.13, "initial-state_shift_in_r²SCAN_eV": 0.6, "of_which_the_change_from_the_perfect_film_eV": 0.28, "absorption_in_the_perfect_film": {"cross-section_in_Mb_at_every_0.5_eV_from_528_eV": {"r²SCAN, whole hole": "0.00 0.00 0.00 0.00 0.00 0.01 0.05 0.12 0.23 0.43 0.63 0.75 0.92 1.16 1.25 1.04 0.81 0.80 0.88 0.88 0.82 0.66 0.46 0.38 0.39 0.40 0.41 0.40 0.36 0.34 0.37 0.43 0.44 0.39 0.36 0.38 0.37 0.34 0.34 0.35 0.37", "r²SCAN, half a hole": "0.00 0.00 0.00 0.00 0.01 0.03 0.08 0.15 0.27 0.45 0.59 0.66 0.83 1.09 1.19 1.09 1.03 1.10 1.14 1.13 1.05 0.84 0.64 0.55 0.53 0.54 0.53 0.47 0.44 0.44 0.47 0.52 0.49 0.45 0.47 0.45 0.40 0.39 0.39 0.41 0.40", "LAK, whole hole": "0.00 0.00 0.00 0.00 0.00 0.02 0.07 0.14 0.26 0.46 0.62 0.75 0.96 1.18 1.20 0.96 0.77 0.78 0.83 0.84 0.79 0.62 0.43 0.36 0.37 0.38 0.40 0.39 0.35 0.33 0.35 0.40 0.41 0.37 0.37 0.39 0.37 0.34 0.34 0.35 0.37"}, "peaks_in_eV_(and_Mb)": {"r²SCAN, whole hole": "534.9 (1.26), 537.2 (0.89), 543.8 (0.45)", "r²SCAN, half a hole": "534.9 (1.19), 537.1 (1.14), 543.6 (0.52)", "LAK, whole hole": "534.8 (1.23), 537.3 (0.85), 541.2 (0.40), 543.8 (0.41)"}, "edge_eV": {"r²SCAN, whole hole": 532.05, "r²SCAN, half a hole": 531.91, "LAK, whole hole": 531.96}, "mean_energy_eV": {"r²SCAN, whole hole": 538.44, "r²SCAN, half a hole": 538.66, "LAK, whole hole": 538.38}}, "absorption_with_the_defect": {"cross-section_in_Mb_at_every_0.5_eV_from_528_eV": {"r²SCAN, whole hole": "0.00 0.00 0.00 0.00 0.00 0.01 0.06 0.13 0.22 0.46 0.87 1.05 0.97 1.02 1.05 0.94 0.80 0.79 0.85 0.84 0.77 0.66 0.49 0.39 0.37 0.35 0.35 0.35 0.34 0.32 0.33 0.40 0.44 0.39 0.38 0.42 0.42 0.37 0.36 0.37 0.38", "r²SCAN, half a hole": "0.00 0.00 0.00 0.00 0.01 0.03 0.09 0.15 0.27 0.50 0.83 0.99 0.99 1.05 1.07 1.00 0.97 1.06 1.12 1.09 1.03 0.84 0.65 0.54 0.48 0.47 0.45 0.43 0.40 0.39 0.43 0.50 0.47 0.44 0.47 0.49 0.44 0.40 0.40 0.42 0.44", "LAK, whole hole": "0.00 0.00 0.00 0.00 0.00 0.02 0.08 0.15 0.24 0.51 0.88 1.02 0.98 1.03 1.03 0.90 0.76 0.76 0.81 0.79 0.73 0.61 0.46 0.37 0.35 0.33 0.34 0.35 0.34 0.31 0.31 0.37 0.41 0.38 0.38 0.42 0.42 0.37 0.35 0.36 0.38"}, "peaks_in_eV_(and_Mb)": {"r²SCAN, whole hole": "533.4 (1.05), 534.8 (1.05), 537.1 (0.86), 543.9 (0.44), 545.8 (0.43)", "r²SCAN, half a hole": "534.9 (1.07), 537.0 (1.12), 543.6 (0.50), 545.3 (0.49)", "LAK, whole hole": "533.4 (1.02), 534.7 (1.04), 537.1 (0.81), 544.0 (0.41), 545.7 (0.43)"}, "edge_eV": {"r²SCAN, whole hole": 532.11, "r²SCAN, half a hole": 531.94, "LAK, whole hole": 532.04}, "mean_energy_eV": {"r²SCAN, whole hole": 538.37, "r²SCAN, half a hole": 538.52, "LAK, whole hole": 538.32}}, "change_from_the_perfect_film_eV": {"edge": {"r²SCAN, whole hole": 0.06, "r²SCAN, half a hole": 0.02, "LAK, whole hole": 0.07}, "mean energy": {"r²SCAN, whole hole": -0.07, "r²SCAN, half a hole": -0.14, "LAK, whole hole": -0.06}}, "run_times": ["r²SCAN ground state, with core levels and field gradients, in VASP, 2 runs (167 to 168 atoms): 577 to 633 s each on 16 vCPUs (AMD EPYC).", "r²SCAN single point with a core hole, and its absorption at that density, in VASP, 2 runs (167 to 168 atoms): 1,442 to 1,866 s each on 16 vCPUs (Intel Xeon).", "r²SCAN single point with half a core hole, and its absorption at that density, in VASP, 2 runs (167 to 168 atoms): 1,436 to 2,052 s each on 16 vCPUs (Intel Xeon).", "LAK single point with a core hole, and its absorption at that density, in VASP, 2 runs (167 to 168 atoms): 2,790 to 2,977 s each on 16 vCPUs (AMD EPYC).", "LAK ground state, with core levels and field gradients, in VASP, 2 runs (167 to 168 atoms): 547 to 1,050 s each on 16 vCPUs (AMD EPYC, Intel Xeon)."]}